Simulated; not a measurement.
{"formula": "La2PuN4", "space_group": "Pbam", "property": "effective masses", "method": {"name": "r²SCAN without spin–orbit coupling or phonons, as the bare bands' conductivity masses, averaged over each edge's carriers at 300 K", "program": "The DFT code and BoltzTraP2 26.3.1"}, "notes": ["A carrier's mass is the harmonic mean over directions.", "The distance to the next band is the least at one k-point, among the states within 0.1 eV of the edge.", "The moments are held in their order, which a real crystal may have lost at 300 K. Another order, even of nearly the same energy, can halve or double a heavy mass.", "Values are capped at 50 mₑ. A heavier mass is only rough, and the interpolation's noise can make it far too light.", "In reality an actinide's 5f bands are much changed by spin–orbit coupling and by correlation, which are left out, so the figures for any edge that is made of them are only a rough guide.", "The remaining notes are on the crystal's structure and ground state.", "A partly filled 5f shell has several states in r²SCAN, and a calculation can end in one that is up to 0.1 eV per atom above the lowest, with another gap and another ranking of the magnetic orders.", "r²SCAN puts the filled 5f levels of plutonium too high and the empty ones too low, so the real gap may be much wider than r²SCAN's.", "r²SCAN can choose the wrong magnetic order, or give one to a crystal that really has none."], "caution": "Some of these results are doubtful; see the notes after them.", "values": {"electron_mass_mₑ": 2.4, "electron_masses_by_direction_mₑ": {"along c": 0.86, "along b": 12, "along a": "over 50"}, "electron_density_of_states_mass_mₑ": 6.4, "effective_density_of_conduction_states_at_300_K_per_cm3": 4.1e+20, "distance_to_the_next_conduction_band_of_its_spin_eV": 0.0, "hole_mass_mₑ": 11, "hole_masses_by_direction_mₑ": {"along c": 3.8, "along b": "over 50", "along a": "over 50"}, "hole_density_of_states_mass_mₑ": 18, "effective_density_of_valence_states_at_300_K_per_cm3": 1.9e+21, "distance_to_the_next_valence_band_of_its_spin_eV": 0.0}, "structure": {"cell": {"a": 6.137, "b": 10.038, "c": 3.64}, "sites": [["La", "4g", 0.0695, 0.3244, 0], ["Pu", "2b", 0, 0, 0.5], ["N", "4g", 0.2275, 0.0474, 0], ["N", "4h", 0.1289, 0.8205, 0.5]], "relaxed_in": "r²SCAN", "starting_structure": "a calculated one from the Alexandria database"}, "ground_state": {"method": "r²SCAN", "program": "dft", "energy_above_hull_meV_per_atom": 0, "magnetic_order": "antiferromagnetic"}, "notes_on_the_results": {"notes": ["Electrons: 0.86 mₑ along c, 11.5 along b and 110 along a, with a harmonic mean of 2.39. Their density-of-states mass, with all bands and valleys, is 6.42 mₑ. At the edge's own wavevector, the next band of its spin lies 0.11 eV higher. Among the states within 0.1 eV of the edge, that vertical distance falls to zero.", "Holes: 3.80 mₑ along c, 140 along b and 230 along a, with a harmonic mean of 10.9. Their density-of-states mass, with all bands and valleys, is 17.9 mₑ. At the edge's own wavevector, the next band of its spin lies 0.02 eV lower. Among the states within 0.1 eV of the edge, that vertical distance falls to zero.", "The gap of these bands, 0.71 eV, is well under HSE06's, 1.70, so their edges may be other states than the real ones, or have other shapes.", "The magnetic cell is twice as large as the crystal's primitive cell. That folds the bands, so the next band can be the same one, brought from another wavevector.", "The remaining notes are on the crystal's structure and ground state.", "The ground state's moments on plutonium are the spins alone, without the orbital moments that spin–orbit coupling brings. The real moments on plutonium, and their order, may be quite different, or they may vanish."], "on_the_method": {"known_error": "We have no test on magnets or on bands as narrow as its holes', whose masses depend strongly on the functional, and whose real carriers often hop as small polarons."}}, "run_times": {"this_property": ["r²SCAN single point with band energies, 6 runs (28 atoms, 80 k-points, spin-polarised): from 2.3 min (bands at 2 k-points) to 18 min (bands at 320 k-points) on 16 vCPUs (Intel Xeon), summing to 56 min.", "BoltzTraP2, band interpolation and Boltzmann transport (28 atoms, 16 bands, 440 irreducible k-points): 9 s on 4 vCPUs (AMD EPYC).", "Together these used 15 vCPU-hours."]}}